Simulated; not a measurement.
{"formula": "Na2AgPdF6", "space_group": "P1", "property": "magnetic ground state among collinear orders", "method": {"name": "r²SCAN", "program": "dft", "known_error": "On insulators without a U in our tests, it told rightly whether a magnet has a net moment or is an antiferromagnet in 124 of 135, missed measured ordered moments by 0.4 μB on average, and gave an order to 9 of 22 that really have none. Its competing phases and elements may have used any of our builds. Put on one zero, their energies agreed within 0.13 meV per atom in nine of ten, but about one magnetic run in fifty ended in another state."}, "notes": ["The moments are spins alone, and a site's is that within a sphere whose radius is about 0.4 of its atom's shortest bond.", "A label such as F3 counts that element's sites, in the structure's order."], "caution": "Some of these results are doubtful; see the notes after them.", "structure": {"cell": {"a": 5.642, "b": 5.665, "c": 5.987, "alpha": 62.95, "beta": 62.41, "gamma": 60.94}, "sites": [["Na", "1a", 0, 0, 0], ["Na", "1a", 0.4871, 0.4808, 0.5293], ["Ag", "1a", 0.2014, 0.1961, 0.3903], ["Pd", "1a", 0.6925, 0.6884, 0.9162], ["F", "1a", 0.047, 0.7842, 0.7039], ["F", "1a", 0.3384, 0.6003, 0.1524], ["F", "1a", 0.4184, 0.0676, 0.6928], ["F", "1a", 0.6044, 0.8913, 0.157], ["F", "1a", 0.7914, 0.4498, 0.7015], ["F", "1a", 0.8886, 0.3093, 0.1945]], "relaxed_in": "r²SCAN", "starting_structure": "a calculated one from the Alexandria database"}, "values": {"magnetic_order": "ferromagnetic", "kind_of_order_is_decided_in_this_method": true, "net_moment_μB_per_formula_unit": 1.0, "magnetisation_T": 0.082, "site_moments_μB": {"Pd": 0.65, "F3": 0.1, "F6": 0.11}, "list_of_orders": [{"order": "parallel spins", "energy_meV_per_magnetic_atom": 0}, {"order": "spins opposed in none of the Pd–Pd pairs at 5.64 Å, all at 5.66 Å and all at 5.99 Å", "energy_meV_per_magnetic_atom": 1.4}, {"order": "spins opposed in all of the Pd–Pd pairs at 5.64 Å, all at 5.66 Å and none at 5.99 Å", "energy_meV_per_magnetic_atom": 1.6}, {"order": "spins opposed in all of the Pd–Pd pairs at 5.64 Å, all at 5.66 Å and all at 5.99 Å", "energy_meV_per_magnetic_atom": 2.1}]}, "ground_state": {"method": "r²SCAN", "program": "dft", "energy_above_hull_meV_per_atom": 27}, "notes_on_the_results": {"notes": ["By their coarse meshes of k-points, the list's energies can be several meV off.", "This is the lowest state found from nine collinear starts. The list's distances and energies, per Pd, are from rougher runs with fewer k-points, on the structure relaxed from parallel spins. With the two compared states relaxed and with the full k-points, the best other state lies 1.1 meV per Pd higher. The list leaves out further states, from +2.5 up.", "Without a U, the gap in r²SCAN of a compound with moments on an open d shell can be several times too narrow."]}}